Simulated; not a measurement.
{"formula": "Ag3ReCl7", "space_group": "Cm", "property": "refractive index and optical absorption", "method": {"name": "r²SCAN+rVV10 by independent particles, moved to HSE06's gap, without excitons, local fields, phonons or spin–orbit coupling", "program": "dft", "known_error": "We have no test on magnets, and in our tests on 54 other crystals with direct gaps over 1.2 eV, it missed the refractive index measured below the gap by 3% on average."}, "notes": ["In a magnet one shift for all transitions is crude, and those within an ion's own shell, which colour many such crystals, are missing. If p, d or f levels of Re form a band edge, spin–orbit coupling mixes them, which can brighten a weak or forbidden transition, though not one that parity forbids, and can shrink the spread between polarisations.", "Spin–orbit coupling, which is left out, may change the gap and this spectrum.", "The onsets share the error of HSE06's gap. In our one test on a magnet of a 4d or 5d metal HSE06's gap was about 2 eV wider than the measured one, and in 44 magnetic insulators of 3d metals it missed by 0.7 eV on average.", "The remaining notes are on the crystal's structure and ground state.", "Without a U, the gap in r²SCAN+rVV10 of a compound with moments on an open d shell can be several times too narrow.", "With spin–orbit coupling a gap in r²SCAN+rVV10 is usually too narrow, so it needn't be nearer the real one than the gap without.", "The magnetic orders were compared without spin–orbit coupling, which is strong on Re, and can change which is lowest.", "r²SCAN+rVV10 can choose the wrong magnetic order, or give one to a crystal that really has none."], "caution": "The crystal's structure or ground state is in some doubt; see the notes after the results.", "structure": {"cell": {"a": 11.182, "b": 7.059, "c": 7.835, "beta": 121.66}, "sites": [["Ag", "2a", 0, 0, 0], ["Ag", "4b", -0.0482, 0.205, 0.4196], ["Re", "2a", 0.6024, 0, -0.1057], ["Cl", "2a", 0.1203, 0, 0.3684], ["Cl", "2a", 0.5772, 0, 0.167], ["Cl", "2a", 0.6293, 0, 0.6119], ["Cl", "4b", -0.0748, 0.2623, 0.7262], ["Cl", "4b", 0.2712, 0.2572, 0.038]], "relaxed_in": "r²SCAN+rVV10", "starting_structure": "a calculated one from the Alexandria database"}, "values": {"refractive_index_at_long_wavelengths": 2.05, "electronic_permittivity": 4.2, "refractive_index_at_589_nm": 2.15, "refractive_index_at_589_nm_by_polarisation": {"at 3° from a": 2.1, "at 8° from b": 2.15, "nearly perpendicular to the ab plane": 2.2}, "birefringence_at_long_wavelengths": 0.086, "birefringence_at_589_nm": 0.098, "abbe_number": 9.5, "onset_of_direct_absorption_at_1_per_μm_eV": 2.78, "onset_above_band_gap_eV": 0.14, "onset_of_direct_absorption_at_10_per_μm_eV": 3.13, "direct_absorption_at_589_nm_per_μm": 0, "efficiency_of_an_ideal_solar_cell_0.5_μm_thick_by_direct_absorption_percent": 6.9}, "ground_state": {"method": "r²SCAN+rVV10", "program": "dft", "energy_above_hull_meV_per_atom": 55, "magnetic_order": "antiferromagnetic"}, "notes_on_the_results": {"notes": ["Every transition is moved up by 1.07 eV, which makes the least direct gap 2.78 eV, as in HSE06. The band gap in HSE06 is 2.64 eV, and without phonons nothing is absorbed between the two.", "The transition across r²SCAN+rVV10's least direct gap is weak: its Kane energy 2|p|²/m is 0.08 eV, as a mean over polarisations. No transition at that point up to 3.0 eV higher has a mean Kane energy of 1 eV.", "Some polarisation reaches 1 per μm at 2.78 eV, and at 2.88 eV all of them do, a spread of 0.10 eV. The first polarisation lies at 14° from b and the last at 13° from a, 79° apart.", "Up to 10 eV, the mean ε₂, smoothed by 0.1 eV, has peaks of 1.4 at 3.3 eV, 2.1 at 4.4 eV, 3.5 at 6.9 eV and 4.4 at 9.1 eV.", "Sunlight (AM1.5G) offers 4.6 mA/cm² above the band gap of 2.64 eV, of which a film 500 nm thick on a mirror, with no reflection at its front, absorbs 3.2 by direct transitions. With only the radiative loss of a perfect absorber with that gap, a film's efficiency would be 6.9%.", "The remaining notes are on the crystal's structure and ground state.", "The crystal's relaxation moved far from the starting structure."]}, "run_times": {"this_property": ["HSE06 single point with band energies (22 atoms, 18 k-points, bands at 9 k-points, spin-polarised): 93 s on 32 vCPUs (Intel Xeon).", "r²SCAN+rVV10 single point with independent-particle optics (22 atoms, 90 k-points, 228 bands, k·p interpolation between the k-points, spin-polarised): 6.5 min on 16 vCPUs (Intel Xeon).", "r²SCAN+rVV10 single point with independent-particle optics (22 atoms, 90 k-points, 1 k-point for the optics, 48 empty bands, spin-polarised): 5.0 min on 16 vCPUs (Intel Xeon).", "Together these used 3.9 vCPU-hours."]}}